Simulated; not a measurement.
{"formula": "SrZnAsO", "space_group": "P-3m1", "property": "band gap", "method": {"name": "HSE06, without phonons or spin–orbit coupling, but for the values that name the coupling", "program": "dft"}, "notes": ["The change that spin–orbit coupling makes to the gap is from HSE06 made self-consistent with it.", "In our tests on 16 gaps under 4 eV, HSE06 with the coupling was 0.2 eV narrower than measured on average, and it can be 1 eV narrower in an ionic crystal."], "structure": {"cell": {"a": 4.259, "c": 10.001}, "sites": [["Sr", "2d", "1/3", "2/3", 0.1316], ["Zn", "2d", "1/3", "2/3", 0.6728], ["As", "2c", 0, 0, 0.3779], ["O", "2d", "1/3", "2/3", 0.8837]], "relaxed_in": "r²SCAN", "starting_structure": "a calculated one from the Alexandria database"}, "values": {"band_gap_eV": 0.73, "gap_type": "direct", "valence_top_at": "Γ", "conduction_bottom_at": "Γ", "least_direct_gap_eV": 0.73, "band_gap_with_spin_orbit_eV": 0.62, "least_direct_gap_with_spin_orbit_eV": 0.62}, "ground_state": {"method": "r²SCAN", "program": "dft", "energy_above_hull_meV_per_atom": 23, "band_gap_eV": 0.32, "magnetic_order": "none"}, "notes_on_the_results": {"on_the_method": {"known_error": "In our tests on 27 semiconductors to which it gave under 1 eV, HSE06 missed the measured gap by 0.2 eV on average."}}, "run_times": {"this_property": ["HSE06 single point with band energies (8 atoms, 144 k-points, bands at 1 k-point): 24 s on 16 vCPUs (AMD EPYC).", "r²SCAN+SOC single point with band energies (8 atoms, 72 k-points, with a search for the band edges over many further k-points): 7 s on 16 vCPUs (AMD EPYC).", "HSE06+SOC single point (8 atoms, 144 k-points): 88 s on 16 vCPUs (AMD EPYC).", "HSE06+SOC single point with band energies (8 atoms, 144 k-points, bands at 3 k-points): 3.0 min on 16 vCPUs (AMD EPYC).", "Together these used 80 vCPU-minutes."]}}